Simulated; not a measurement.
{"material": "amorphous Si₀.₇La₀.₃O₁.₈₅ on monolayer WS₂", "family": "amorphous insulators on monolayer channels", "design": {"channel": "WS2", "host": "Si", "guest": "La", "share": 0.3, "nitrogen": 0}, "what": "one periodic stack of amorphous Si₀.₇La₀.₃O₁.₈₅ and monolayer WS₂, with two interfaces", "formula": "La12W12H8O78S24Si28", "method": "A stack is periodic, with one perfect trigonal prismatic sheet of 12 formula units between the two faces of a film of the insulator. The film was melted and quenched alone by the learned potential PET-MAD, with every mass set to 25 u, and four hydrogens on each face, which extra anions balance (two H₂O in an oxide). Restraints kept it within 21 Å, the anions apart, and each hydrogen on an anion near its face. That potential, with D3's dispersion, laid the sheet on the film and set the stack's height. Then r²SCAN+rVV10 relaxed its atoms for up to about eight steps at Γ, and r²SCAN at one other k-point lined up the sheet and the film's middle by the potentials at their atoms. The insulator's edges are medians over 6 cells of the glass alone, which PET-MAD quenched and r²SCAN relaxed. They are from PBE0 with 1/ε∞ of exact exchange, in one snapshot of PET-MAD's zero-point and 300 K vibrations. The sheet is cut from the 2H crystal, as r²SCAN+rVV10 relaxes that. Its edges are the free sheet's in HSE06, each moved as spin–orbit coupling moves r²SCAN's. The code is our DFT code, but for the crystal, the spin–orbit shifts and the glass's ε∞, which are VASP's.", "check_against_measurements": {"summary": "This method failed its check, against 20 barriers for holes by photoemission on MoS₂ and WS₂ of one or more layers. A change of insulator was 1.31 eV off (root mean square), where 0.5 was allowed and predicting no change gives 1.28. The values were 1.0 eV off, and the worst, one each of TiO₂ and ZnO, 2.5 eV. Three changes of channel on silica were 0.95 eV off, against 0.57. Six conduction edges by internal photoemission were from 0.4 eV too low to 1.4 eV too high. These figures are from before hydrogen was tethered to the anions in the melt. The channel's gap, which the barrier for electrons subtracts, is unchecked, as are the density, the permittivity and the bonds.", "properties": {}}, "caveats": ["The barriers rest on the dipoles of the film's faces, which the potential and the assumed amount of hydrogen set, and the standard errors leave that out. The potential feels no long-range field, and nothing keeps a film unpolarised. So a stack's barriers are for the film's middle, between faces whose own can differ by 2 eV. An insulator that is grown on a sheet may meet it quite differently, and its screening of the sheet's gap isn't included.", "A stack has a gap if r²SCAN gives it over 0.3 eV at its one k-point. The others are averaged in, and the mean is unsound if they are the majority.", "By our own rule, a cell is partly crystallised if its cations' strongest Bragg peak is over half a perfect crystal's. Glassy ones have 0.15 to 0.4 of it, and some lie between.", "The hybrid's gaps of these glasses can miss those of real films by about 2 eV either way. Silica's is 9.9 eV against a measured 8.9 (Afanas'ev and Stesmans, 2000).", "The quick quench leaves defects in some films, such as molecules of water, or silicon with under four anions."], "against_photoemission": "This very pair wasn't compared. In the check's SiO₂ on monolayer WS₂, the barrier for holes is 0.97 eV above one group's measured value. In the check's SiO₂ on multilayer WS₂, the insulator's conduction edge over the channel's valence edge is 0.59 eV above one group's measured value, and the barrier for holes is 0.85 eV above one group's measured value. This design may miss by another amount.", "this_stack": {"electron_barrier_ev": 2.3, "hole_barrier_ev": 3.508, "r2scan_gap_at_one_k_point_ev": 2.463}, "mean_of_all_stacks": {"electron_barrier_ev": 2.603, "hole_barrier_ev": 3.208, "percent_with_a_gap": 100.0}, "partly_crystallised": false, "strongest_bragg_peak_of_the_cations": 0.203, "closest_pair_across_without_hydrogen": {"atoms": "S–O", "angstrom": 2.82}, "hydrogens_on_no_anion": 0, "oxygens_with_two_or_more_hydrogens": 1, "silicons_with_under_four_anions": 0, "quench_ps": 13.8, "structure_from_learned_potential": {"lattice_angstrom": [[10.97, 0.0, 0.0], [-5.485, 9.5, 0.0], [0.0, 0.0, 26.978]], "sites_fractional": [["W", 0.1671, 0.6881, 0.0588], ["S", 0.832, 0.3537, 0.0013], ["S", 0.834, 0.355, 0.1165], ["W", 0.3323, 0.0196, 0.0588], ["S", 0.9999, 0.6901, 0.0022], ["S", 0.9998, 0.6878, 0.1167], ["W", 0.166, 0.1879, 0.058], ["S", 0.8333, 0.8542, 0.0008], ["S", 0.8323, 0.8545, 0.1167], ["W", 0.3332, 0.5209, 0.0585], ["S", 0.9987, 0.1873, 1.0], ["S", 0.9995, 0.1878, 0.116], ["W", 0.4994, 0.8537, 0.0585], ["S", 0.1664, 0.5214, 0.0009], ["S", 0.1661, 0.5208, 0.1164], ["W", 0.4995, 0.3547, 0.0588], ["S", 0.1658, 0.0198, 0.0007], ["S", 0.1665, 0.023, 0.116], ["W", 0.6658, 0.6875, 0.0586], ["S", 0.3337, 0.3543, 0.0005], ["S", 0.3324, 0.354, 0.1163], ["W", 0.8328, 0.0205, 0.0584], ["S", 0.4995, 0.6874, 0.0004], ["S", 0.4992, 0.6873, 0.1165], ["W", 0.6665, 0.1872, 0.0592], ["S", 0.3323, 0.8541, 0.0006], ["S", 0.3336, 0.8541, 0.1164], ["W", 0.8328, 0.521, 0.0588], ["S", 0.4995, 0.1868, 0.0019], ["S", 0.4987, 0.1874, 0.1166], ["W", 0.9991, 0.8551, 0.0591], ["S", 0.6668, 0.5207, 0.0007], ["S", 0.6665, 0.5212, 0.1166], ["W", 0.9997, 0.3541, 0.0583], ["S", 0.6662, 0.0212, 0.001], ["S", 0.6664, 0.0204, 0.1167], ["O", 0.0646, 0.9714, 0.3915], ["Si", 0.9383, 0.8593, 0.8407], ["La", 0.8397, 0.8106, 0.4024], ["O", 0.1969, 0.9689, 0.683], ["O", 0.0262, 0.5881, 0.8297], ["O", 0.7147, 0.141, 0.425], ["O", 0.2944, 0.0245, 0.8813], ["O", 0.9203, 0.821, 0.6895], ["O", 0.3696, 0.1433, 0.617], ["O", 0.9131, 0.2745, 0.6679], ["Si", 0.9629, 0.6113, 0.3203], ["O", 0.1176, 0.4118, 0.8687], ["Si", 0.4786, 0.3314, 0.3941], ["O", 0.8376, 0.0097, 0.2325], ["O", 0.6197, 0.7997, 0.6681], ["Si", 0.3468, 0.2679, 0.7614], ["Si", 0.8052, 0.462, 0.5501], ["O", 0.6986, 0.5051, 0.5729], ["O", 0.7969, 0.1623, 0.8364], ["Si", 0.3611, 0.089, 0.6747], ["La", 0.0523, 0.0728, 0.693], ["Si", 0.0559, 0.389, 0.7034], ["O", 0.9062, 0.2246, 0.2924], ["O", 0.7627, 0.3113, 0.3488], ["Si", 0.523, 0.0658, 0.296], ["O", 0.9079, 0.4526, 0.5944], ["O", 0.6685, 0.7303, 0.5713], ["Si", 0.6819, 0.3661, 0.3112], ["O", 0.5393, 0.2683, 0.89], ["Si", 0.0181, 0.7427, 0.5167], ["Si", 0.8388, 0.727, 0.7375], ["La", 0.0684, 0.7277, 0.6552], ["O", 0.6379, 0.0168, 0.2859], ["O", 0.9162, 0.6642, 0.3678], ["O", 0.1812, 0.8674, 0.2068], ["O", 0.2415, 0.4202, 0.3223], ["Si", 0.6533, 0.0844, 0.8062], ["Si", 0.6606, 0.1506, 0.5468], ["O", 0.7269, 0.1842, 0.6035], ["Si", 0.3412, 0.04, 0.5704], ["O", 0.3143, 0.2222, 0.3877], ["O", 0.4838, 0.5052, 0.6194], ["Si", 0.3598, 0.7748, 0.6028], ["Si", 0.7995, 0.0484, 0.2865], ["O", 0.1605, 0.758, 0.4901], ["La", 0.4231, 0.5641, 0.6917], ["O", 0.4671, 0.0313, 0.6816], ["Si", 0.8982, 0.3001, 0.609], ["La", 0.1115, 0.1356, 0.3334], ["O", 0.0113, 0.7535, 0.5761], ["O", 0.0968, 0.7391, 0.2918], ["O", 0.8442, 0.9763, 0.3292], ["O", 0.5339, 0.8683, 0.5924], ["O", 0.1747, 0.176, 0.7643], ["O", 0.4066, 0.4326, 0.7598], ["O", 0.8124, 0.51, 0.2877], ["La", 0.9301, 0.0577, 0.5294], ["La", 0.0249, 0.1999, 0.8281], ["O", 0.2966, 0.8829, 0.594], ["O", 0.2703, 0.6898, 0.8832], ["Si", 0.6658, 0.8397, 0.6115], ["La", 0.2236, 0.9897, 0.4459], ["O", 0.9692, 0.8396, 0.4861], ["Si", 0.4328, 0.1378, 0.8525], ["O", 0.9959, 0.5501, 0.9153], ["Si", 0.916, 0.5897, 0.8728], ["O", 0.5033, 0.4734, 0.4221], ["O", 0.9471, 0.7989, 0.7857], ["La", 0.6698, 0.0432, 0.6882], ["Si", 0.1164, 0.5532, 0.8753], ["Si", 0.2019, 0.8944, 0.2664], ["O", 0.3049, 0.7005, 0.6547], ["O", 0.0205, 0.4946, 0.3295], ["O", 0.5722, 0.3924, 0.3434], ["O", 0.4445, 0.979, 0.4426], ["O", 0.4919, 0.0782, 0.544], ["O", 0.7277, 0.3082, 0.5239], ["O", 0.9146, 0.7342, 0.8799], ["O", 0.6168, 0.9261, 0.7832], ["O", 0.0623, 0.0087, 0.8571], ["O", 0.6744, 0.1788, 0.7566], ["Si", 0.5607, 0.1149, 0.4117], ["Si", 0.7428, 0.8878, 0.7807], ["O", 0.0056, 0.3254, 0.7584], ["O", 0.8166, 0.9835, 0.6093], ["O", 0.705, 0.0474, 0.5205], ["O", 0.8003, 0.8824, 0.8359], ["O", 0.6038, 0.729, 0.457], ["O", 0.0061, 0.2834, 0.5742], ["La", 0.8475, 0.4168, 0.7691], ["O", 0.7652, 0.4647, 0.8527], ["O", 0.9642, 0.2647, 0.384], ["O", 0.4998, 0.5062, 0.5188], ["O", 0.9677, 0.2709, 0.4788], ["O", 0.3901, 0.2227, 0.7087], ["Si", 0.5807, 0.5552, 0.5719], ["O", 0.6982, 0.7373, 0.7541], ["O", 0.8634, 0.0155, 0.7476], ["O", 0.1834, 0.3762, 0.6818], ["Si", 0.4827, 0.5649, 0.4649], ["O", 0.5136, 0.0547, 0.8358], ["O", 0.5059, 0.0722, 0.3554], ["O", 0.2382, 0.0487, 0.5308], ["O", 0.5882, 0.2291, 0.2753], ["La", 0.4842, 0.8353, 0.4936], ["O", 0.0394, 0.5272, 0.7023], ["O", 0.1683, 0.0129, 0.2843], ["O", 0.3333, 0.5646, 0.4644], ["O", 0.5427, 0.2495, 0.4268], ["O", 0.3709, 0.9491, 0.2753], ["O", 0.4113, 0.218, 0.8065], ["O", 0.9107, 0.5659, 0.5076], ["O", 0.3095, 0.6696, 0.5554], ["O", 0.8709, 0.0265, 0.4433], ["La", 0.1235, 0.5036, 0.5075], ["Si", 0.9148, 0.3265, 0.338], ["Si", 0.8751, 0.1735, 0.4331], ["O", 0.8041, 0.57, 0.7274], ["H", 0.1183, 0.8947, 0.1924], ["H", 0.3136, 0.4683, 0.347], ["H", 0.8073, 0.0393, 0.2037], ["H", 0.1943, 0.4751, 0.3194], ["H", 0.2782, 0.7816, 0.884], ["H", 0.2019, 0.0196, 0.8738], ["H", 0.5348, 0.2417, 0.9246], ["H", 0.678, 0.3952, 0.8715]]}, "structure_after_r2scan": {"lattice_angstrom": [[10.97, 0.0, 0.0], [-5.485, 9.5, 0.0], [0.0, 0.0, 26.978]], "sites_fractional": [["W", 0.1677, 0.7087, 0.058], ["S", 0.8327, 0.3738, 1.0], ["S", 0.8341, 0.3752, 0.1164], ["W", 0.3329, 0.0405, 0.0583], ["S", 0.0007, 0.711, 0.0009], ["S", 0.9994, 0.7072, 0.1158], ["W", 0.1674, 0.2086, 0.058], ["S", 0.8344, 0.8754, 0.9996], ["S", 0.8328, 0.8748, 0.1161], ["W", 0.3341, 0.5416, 0.058], ["S", 0.0008, 0.2086, 0.9996], ["S", 0.0004, 0.2085, 0.116], ["W", 0.5007, 0.8749, 0.0575], ["S", 0.1679, 0.5418, 0.0001], ["S", 0.1673, 0.5418, 0.1162], ["W", 0.5003, 0.3753, 0.0582], ["S", 0.1669, 0.0415, 0.9999], ["S", 0.1676, 0.0429, 0.1164], ["W", 0.6671, 0.7083, 0.0577], ["S", 0.3339, 0.3749, 0.9997], ["S", 0.3339, 0.3752, 0.1162], ["W", 0.8338, 0.0417, 0.0578], ["S", 0.5004, 0.7079, 0.9994], ["S", 0.5009, 0.7086, 0.1159], ["W", 0.6677, 0.2081, 0.0584], ["S", 0.3335, 0.8749, 0.9995], ["S", 0.3355, 0.8747, 0.1158], ["W", 0.8332, 0.5411, 0.0579], ["S", 0.5003, 0.2075, 0.0009], ["S", 0.5, 0.2079, 0.1164], ["W", 0.0004, 0.8762, 0.0585], ["S", 0.667, 0.5412, 0.9995], ["S", 0.667, 0.5419, 0.1161], ["W", 0.0003, 0.3752, 0.0579], ["S", 0.6675, 0.0423, 0.9996], ["S", 0.667, 0.0408, 0.1162], ["O", 0.0648, 0.9501, 0.3909], ["Si", 0.9409, 0.8697, 0.8421], ["La", 0.8385, 0.7962, 0.4027], ["O", 0.1942, 0.9839, 0.6739], ["O", 0.0282, 0.6012, 0.8294], ["O", 0.7137, 0.1204, 0.4244], ["O", 0.2945, 0.025, 0.8794], ["O", 0.9224, 0.8228, 0.6915], ["O", 0.3898, 0.1507, 0.6121], ["O", 0.9118, 0.2692, 0.6683], ["Si", 0.9537, 0.591, 0.319], ["O", 0.1208, 0.4258, 0.8668], ["Si", 0.475, 0.3084, 0.3949], ["O", 0.8438, 0.9837, 0.2372], ["O", 0.6239, 0.7987, 0.669], ["Si", 0.3434, 0.2669, 0.7587], ["Si", 0.8019, 0.4526, 0.5509], ["O", 0.7001, 0.4994, 0.576], ["O", 0.8037, 0.1732, 0.8359], ["Si", 0.3617, 0.0989, 0.6704], ["La", 0.0445, 0.0767, 0.691], ["Si", 0.0542, 0.392, 0.7024], ["O", 0.9023, 0.2051, 0.292], ["O", 0.7572, 0.2894, 0.3482], ["Si", 0.5185, 0.0421, 0.2949], ["O", 0.9091, 0.4427, 0.5929], ["O", 0.6648, 0.7249, 0.5713], ["Si", 0.6752, 0.3429, 0.3106], ["O", 0.5245, 0.2837, 0.8858], ["Si", 0.0127, 0.7316, 0.517], ["Si", 0.8405, 0.7323, 0.7401], ["La", 0.0729, 0.7349, 0.6557], ["O", 0.6348, 0.9946, 0.2844], ["O", 0.9058, 0.642, 0.3666], ["O", 0.1775, 0.8571, 0.2064], ["O", 0.2433, 0.406, 0.3349], ["Si", 0.6574, 0.0924, 0.8073], ["Si", 0.6627, 0.1414, 0.546], ["O", 0.7267, 0.175, 0.6032], ["Si", 0.348, 0.036, 0.5681], ["O", 0.3099, 0.2008, 0.3893], ["O", 0.4834, 0.5005, 0.6203], ["Si", 0.366, 0.7758, 0.6029], ["Si", 0.797, 0.0287, 0.2881], ["O", 0.1532, 0.7426, 0.4906], ["La", 0.4233, 0.5612, 0.6924], ["O", 0.4584, 0.033, 0.6837], ["Si", 0.8981, 0.291, 0.6089], ["La", 0.1107, 0.1193, 0.335], ["O", 0.0104, 0.7463, 0.5762], ["O", 0.0859, 0.7204, 0.2902], ["O", 0.8394, 0.9611, 0.3331], ["O", 0.5413, 0.8713, 0.5941], ["O", 0.1715, 0.1762, 0.7619], ["O", 0.4043, 0.432, 0.7613], ["O", 0.8038, 0.4867, 0.2865], ["La", 0.9411, 0.0525, 0.5301], ["La", 0.0312, 0.2106, 0.8279], ["O", 0.2997, 0.8812, 0.5943], ["O", 0.276, 0.704, 0.8809], ["Si", 0.6711, 0.8375, 0.6125], ["La", 0.2258, 0.9718, 0.4455], ["O", 0.9673, 0.831, 0.4863], ["Si", 0.4309, 0.1424, 0.8506], ["O", 0.0031, 0.5647, 0.9153], ["Si", 0.9188, 0.6007, 0.8733], ["O", 0.5, 0.4482, 0.4242], ["O", 0.9504, 0.8089, 0.7874], ["La", 0.6593, 0.0401, 0.6892], ["Si", 0.1215, 0.568, 0.8742], ["Si", 0.1976, 0.8767, 0.2663], ["O", 0.3105, 0.7014, 0.6548], ["O", 0.0137, 0.4766, 0.3285], ["O", 0.5652, 0.3673, 0.3434], ["O", 0.4443, 0.9532, 0.4418], ["O", 0.4937, 0.0625, 0.5406], ["O", 0.7225, 0.2992, 0.5243], ["O", 0.9149, 0.7437, 0.8811], ["O", 0.6166, 0.932, 0.7854], ["O", 0.0658, 0.0191, 0.8583], ["O", 0.6747, 0.1824, 0.7568], ["Si", 0.5585, 0.0903, 0.4108], ["Si", 0.7436, 0.8949, 0.782], ["O", 0.0105, 0.3347, 0.7582], ["O", 0.8256, 0.9771, 0.6093], ["O", 0.7136, 0.0421, 0.5204], ["O", 0.8041, 0.8942, 0.8371], ["O", 0.6064, 0.7092, 0.4552], ["O", 0.007, 0.2722, 0.5753], ["La", 0.8502, 0.4207, 0.7708], ["O", 0.769, 0.4726, 0.854], ["O", 0.9626, 0.2501, 0.3833], ["O", 0.5032, 0.4953, 0.5201], ["O", 0.9687, 0.2693, 0.4781], ["O", 0.3865, 0.2331, 0.7036], ["Si", 0.5818, 0.5491, 0.5734], ["O", 0.6999, 0.7435, 0.7565], ["O", 0.8597, 0.0211, 0.7473], ["O", 0.1822, 0.3802, 0.6805], ["Si", 0.4834, 0.5463, 0.4653], ["O", 0.5241, 0.0687, 0.8395], ["O", 0.5032, 0.0472, 0.3546], ["O", 0.2409, 0.0405, 0.5292], ["O", 0.5819, 0.2056, 0.2748], ["La", 0.5017, 0.8256, 0.495], ["O", 0.0345, 0.5281, 0.6998], ["O", 0.1713, 0.998, 0.2865], ["O", 0.3348, 0.5472, 0.4648], ["O", 0.5375, 0.2229, 0.4263], ["O", 0.3659, 0.9255, 0.2743], ["O", 0.4065, 0.2061, 0.8005], ["O", 0.9021, 0.5571, 0.5076], ["O", 0.321, 0.6728, 0.5547], ["O", 0.8823, 0.0217, 0.4448], ["La", 0.128, 0.5008, 0.5082], ["Si", 0.9108, 0.3085, 0.3371], ["Si", 0.8776, 0.1642, 0.4337], ["O", 0.8028, 0.5737, 0.7319], ["H", 0.0858, 0.8367, 0.1951], ["H", 0.2857, 0.4396, 0.3671], ["H", 0.8234, 0.0111, 0.2058], ["H", 0.2029, 0.4641, 0.3261], ["H", 0.2863, 0.7968, 0.8824], ["H", 0.2031, 0.024, 0.8736], ["H", 0.5187, 0.2629, 0.921], ["H", 0.6757, 0.4113, 0.8704]]}, "definitions": "The barrier for holes is the channel's valence edge less the insulator's, and that for electrons is the insulator's conduction edge less the channel's. By our own rule, the glass's valence edge passes over one filled level for every 20 anions, which in oxides usually puts it 0.2 to 0.7 eV under the highest, and with nitrogen can put it further. Its conduction edge passes over up to as many empty levels that are spread over fewer than ten atoms.", "run_times": ["r²SCAN and HSE06 on the channel in our DFT code, 2 runs (3 to 12 atoms): 22 to 28 s each on 16 vCPUs (AMD EPYC, Intel Xeon).", "melt, quench and vibrations of the glass with PET-MAD, 6 runs (114 atoms): 1,766 to 1,977 s each on 4 vCPUs (AMD EPYC).", "r²SCAN relaxation of the glass in our DFT code, 6 runs (114 atoms): 134 to 541 s each on 16 vCPUs (AMD EPYC, Intel Xeon).", "levels of the glass in our DFT code, once with HSE06 and twice with dielectric-dependent PBE0, 6 runs (114 atoms): 305 to 503 s each on 16 vCPUs (AMD EPYC, Intel Xeon).", "melt and quench of the film with PET-MAD, 16 runs (126 atoms): 1,915 to 2,377 s each on 4 vCPUs (AMD EPYC).", "relaxation of the sheet on the film with PET-MAD and D3, 16 runs (162 atoms): 507 to 675 s each on 4 vCPUs (AMD EPYC).", "r²SCAN+rVV10 relaxation of the stack in our DFT code, 16 runs (162 atoms): 67 to 186 s each on 16 vCPUs (AMD EPYC, Intel Xeon)."]}